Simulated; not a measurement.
{"formula": "ScZrCu2Sn2", "space_group": "P3m1", "property": "plasma frequency and Fermi velocity", "method": {"name": "r²SCAN", "program": "The DFT code and BoltzTraP2 26.3.1", "known_error": "In our tests on 28 metals, its plasma frequencies missed the measured ones by 13% in the median and were mostly too high, most of all in the magnets Fe and FeSn, at 1.7 and 2.6 times the measured."}, "notes": ["BoltzTraP2 interpolated the bands from 238 irreducible k-points. The sums over the Fermi surface are at 300 K, without spin–orbit coupling. The plasma frequency is Drude's, unscreened. All electrons are taken to have one mean free path λ, which isn't calculated. Correlations that make electrons heavier are left out."], "values": {"plasma_frequency_eV": 2.64, "rms_fermi_velocity_1e5_m_per_s": 3.4, "resistivity_times_mean_free_path_1e-16_ohm_m2": 24.4, "lowest_plasma_frequency_eV": 2.6, "highest_plasma_frequency_eV": 2.73, "resistivity_times_mean_free_path_along_best_axis_1e-16_ohm_m2": 21.9, "resistivity_times_mean_free_path_along_worst_axis_1e-16_ohm_m2": 25.8}, "structure": {"cell": {"a": 4.418, "c": 6.715}, "sites": [["Sc", "1a", 0, 0, 0], ["Zr", "1a", 0, 0, 0.4991], ["Cu", "1b", "1/3", "2/3", 0.1739], ["Cu", "1c", "2/3", "1/3", 0.6671], ["Sn", "1b", "1/3", "2/3", 0.764], ["Sn", "1c", "2/3", "1/3", 0.2563]], "relaxed_in": "r²SCAN", "starting_structure": "a calculated one from the Open Quantum Materials Database"}, "ground_state": {"method": "r²SCAN", "program": "dft", "energy_above_hull_meV_per_atom": 20, "magnetic_order": "none"}, "notes_on_the_results": {"notes": ["The plasma frequency is 2.60 eV in the ab plane and 2.73 along c, with a root mean square of 2.64. On their own k-mesh, these sums have 0.44 states per eV and atom at the Fermi level.", "The resistivity times λ is 25.8 × 10⁻¹⁶ Ω m² in the ab plane and 21.9 along c, with a harmonic mean of 24.4."]}, "run_times": {"this_property": ["r²SCAN single point with band energies, 2 runs (6 atoms, 450 k-points): 20 s (bands at 82 k-points) and 31 s (bands at 238 k-points) on 4 vCPUs (AMD EPYC).", "r²SCAN single point with band energies (6 atoms, 450 k-points, bands at 320 k-points): 20 s on 16 vCPUs (AMD EPYC).", "BoltzTraP2, band interpolation and Boltzmann transport, 2 runs (6 atoms, 4 bands): 4 s (82 irreducible k-points) and 4 s (238 irreducible k-points) on 4 vCPUs (AMD EPYC).", "Together these used 9.3 vCPU-minutes."]}}